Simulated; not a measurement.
{"formula": "KAgZrSe3", "space_group": "P2_1/m", "property": "effective masses", "method": {"name": "r²SCAN+rVV10 without spin–orbit coupling or phonons, as the bare bands' conductivity masses, averaged over each edge's carriers at 300 K", "program": "The DFT code and BoltzTraP2 26.3.1", "known_error": "In our tests against HSE06 with spin–orbit coupling, r²SCAN's mean masses were 8% off for the electrons of 12 semiconductors and 13% off for the holes of nine, which were mostly too light."}, "notes": ["A carrier's mass is the harmonic mean over directions.", "The distance to the next band is the least at one k-point, among the states within 0.1 eV of the edge.", "Coordinates of k are in the reciprocal axes of the conventional cell.", "The remaining notes are on the crystal's structure and ground state.", "r²SCAN+rVV10 puts Cu's and Ag's filled d levels too high, so such a compound's gap is typically 0.6 to 1.1 eV too narrow, and can close."], "structure": {"cell": {"a": 8.167, "b": 3.968, "c": 9.983, "beta": 109.27}, "sites": [["K", "2e", 0.2535, 0.25, 0.2889], ["Ag", "2e", 0.0732, 0.25, 0.6029], ["Zr", "2e", 0.6914, 0.25, 0.1605], ["Se", "2e", 0.0946, 0.25, 0.8677], ["Se", "2e", 0.5509, 0.25, 0.8688], ["Se", "2e", 0.7245, 0.25, 0.4341]], "relaxed_in": "r²SCAN+rVV10", "starting_structure": "a calculated one from the Alexandria database"}, "values": {"electron_mass_mₑ": 0.74, "electron_masses_by_direction_mₑ": {"along b": 0.38, "at 8° from a": 0.92, "at 8° from the normal to the ab plane": 2.9}, "electron_density_of_states_mass_mₑ": 0.93, "effective_density_of_conduction_states_at_300_K_per_cm3": 2.2e+19, "conduction_bottom_at": "zone-boundary point k = (0, 0, 0.5)", "distance_to_the_next_conduction_band_eV": 0.18, "hole_mass_mₑ": 0.7, "hole_masses_by_direction_mₑ": {"along b": 0.31, "along [101]": 1.1, "at 12° from [10−1]": 7.4}, "hole_density_of_states_mass_mₑ": 1.1, "effective_density_of_valence_states_at_300_K_per_cm3": 3.1e+19, "valence_top_at": "Γ", "distance_to_the_next_valence_band_eV": 0.33}, "ground_state": {"method": "r²SCAN+rVV10", "program": "dft", "energy_above_hull_meV_per_atom": 0, "magnetic_order": "none"}, "run_times": {"this_property": ["r²SCAN+rVV10 single point with band energies, 6 runs (12 atoms, 80 k-points): from 9 s (bands at 254 k-points) to 30 s (bands at 320 k-points) on 16 vCPUs, summing to 1.8 min.", "BoltzTraP2, band interpolation and Boltzmann transport (12 atoms, 4 bands, 681 irreducible k-points): 23 s on 4 vCPUs (AMD EPYC).", "Together these used 30 vCPU-minutes."]}}